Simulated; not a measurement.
{"formula": "Ce2PoO2", "space_group": "I4/mmm", "property": "refractive index and optical absorption", "method": {"name": "r²SCAN by independent particles, moved to HSE06's gap, without excitons, local fields, phonons or spin–orbit coupling", "program": "dft", "known_error": "We have no test on magnets, and in our tests on 54 other crystals with direct gaps over 1.2 eV, it missed the refractive index measured below the gap by 3% on average."}, "notes": ["Spin–orbit coupling, which is left out, splits a partly filled f shell, and may change the gap and this spectrum markedly.", "The onsets share the error of HSE06's gap. We have no test on such magnets, and in our tests on 44 magnetic insulators of 3d metals HSE06 missed the measured gap by 0.7 eV on average.", "The remaining notes are on the crystal's structure and ground state.", "One compound that might be among its lowest competing phases, Ce₅Po₃ (structure by analogy, space group Pnma, with 32 atoms in its primitive cell), went uncalculated, so the energy above the hull may be too low.", "Rough estimates, from structures that learned potentials relaxed, put some other structures of this formula higher, and DFT didn't calculate them.", "Nearly all the compounds of Po from which the hull is built are copies of like elements' compounds, so a missing competing phase is likelier than usual.", "r²SCAN leaves the 4f electron of trivalent Ce at the Fermi level, which can make an insulator a metal. A partly filled 4f shell has several states in r²SCAN, and a calculation can end in one that is up to 0.1 eV per atom above the lowest.", "Beside the open 4f shell of trivalent Ce, Eu or Yb, the gap in r²SCAN usually opens at the 4f levels, and was 4 to 8 times too narrow in our tests on five oxides.", "r²SCAN can choose the wrong magnetic order, or give one to a crystal that really has none."], "caution": "Some of these results are doubtful; see the notes after them.", "values": {"refractive_index_at_long_wavelengths": 2.47, "electronic_permittivity": 6.09, "refractive_index_at_589_nm": 2.65, "refractive_index_at_589_nm_by_polarisation": {"across c": 2.68, "along c": 2.59}, "birefringence_at_long_wavelengths": 0.12, "birefringence_at_589_nm": 0.118, "abbe_number": null, "onset_of_direct_absorption_at_1_per_μm_eV": 2.48, "onset_above_band_gap_eV": 0.29, "onset_of_direct_absorption_at_10_per_μm_eV": 2.72, "direct_absorption_at_589_nm_per_μm": 0, "efficiency_of_an_ideal_solar_cell_0.5_μm_thick_by_direct_absorption_percent": 11.2}, "structure": {"cell": {"a": 4.119, "c": 13.153}, "sites": [["Ce", "4e", 0, 0, 0.3387], ["Po", "2a", 0, 0, 0], ["O", "4d", 0, 0.5, 0.25]], "relaxed_in": "r²SCAN", "starting_structure": "a guess, made by putting other elements into another crystal's structure, with its cell estimated from like compounds, by learned potentials and a fit to DFT's volumes"}, "ground_state": {"method": "r²SCAN", "program": "dft", "energy_above_hull_meV_per_atom": 0, "magnetic_order": "ferromagnetic", "kind_of_order_is_decided_in_this_method": false}, "notes_on_the_results": {"notes": ["Every transition is moved up by 1.96 eV, which makes the least direct gap 2.45 eV, as in HSE06. The band gap in HSE06 is 2.19 eV, and without phonons nothing is absorbed between the two.", "The transition across r²SCAN's least direct gap, at Γ, is forbidden or nearly so: its Kane energy 2|p|²/m is under 0.01 eV. The first transition at that point whose mean Kane energy is 1 eV or more lies 1.23 eV higher.", "Some polarisation reaches 1 per μm at 2.46 eV, and at 2.57 eV all of them do, a spread of 0.11 eV. By axis, it is first reached at 2.55 eV across c and 2.46 eV along c.", "Up to 9 eV, the mean ε₂, smoothed by 0.1 eV, has peaks of 2.2 at 2.8 eV, 2.8 at 3.9 eV, 8.1 at 6.0 eV and 7.9 at 7.8 eV.", "The mean index rises by 0.3221 from 656 to 486 nm, for an Abbe number of 5.1, which doesn't count, since the crystal absorbs at or near those wavelengths.", "Sunlight (AM1.5G) offers 10.8 mA/cm² above the band gap of 2.19 eV, of which a film 500 nm thick on a mirror, with no reflection at its front, absorbs 6.5 by direct transitions. With only the radiative loss of a perfect absorber with that gap, a film's efficiency would be 11.2%. That is as uncertain as the absorption near the edge.", "The shift exceeds the gap that it corrects, so the strength of the absorption near the edge is uncertain. Where that absorption is strong, the index is uncertain too, even at long wavelengths. In a magnet one shift for all transitions is crude, and those within an ion's own shell, which colour many such crystals, are missing. Its magnetic order, with its orbitals, has less symmetry than the given structure, and so adds to any difference between polarisations. Domains, or warmth, would average that part out. With Po, spin–orbit coupling could lower the edge by anything from almost nothing to about 1.2 eV, and no value from this spectrum is corrected for that. If p, d or f levels of Po form a band edge, spin–orbit coupling mixes them, which can brighten a weak or forbidden transition, though not one that parity forbids, and can shrink the spread between polarisations. r²SCAN misplaces the f levels of Ce, so the transitions from or to them are unreliable.", "The order of its spins splits polarisations that the given structure makes alike, so the spread of the onsets is unsure, and the birefringence may owe something to that order.", "The remaining notes are on the crystal's structure and ground state.", "A distortion to a lower symmetry strains the crystal by up to 0.5% and shifts atoms by up to 0.03 Å, which is averaged out in the structure that is given."]}, "run_times": {"this_property": ["HSE06 single point with band energies (5 atoms, 64 k-points, bands at 4 k-points, spin-polarised): 3.6 min on 16 vCPUs (Intel Xeon).", "r²SCAN single point with independent-particle optics, 2 runs (5 atoms, 336 k-points, spin-polarised): 3.5 min (1 k-point for the optics, 31 empty bands) and 22 min (46 empty bands, k·p interpolation between the k-points) on 4 vCPUs (Intel Xeon).", "Together these used 2.7 vCPU-hours."]}}